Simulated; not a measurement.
{"formula": "LaCO", "space_group": "C2/m", "property": "refractive index and optical absorption", "method": {"name": "r²SCAN by independent particles, moved to HSE06's gap, without excitons, local fields, phonons or spin–orbit coupling", "program": "dft", "known_error": "In our tests on 54 crystals with direct gaps over 1.2 eV, it missed the refractive index measured below the gap by 3% on average, while Abbe numbers were about a quarter too high, and absorption near the edge was often only half the measured."}, "notes": ["Local fields, which are strong in a molecule or a molecular ion, would lower the index most along its bonds, and can halve the birefringence, though they hardly changed a carbonate's. r²SCAN misplaces the f levels of La, so the transitions from or to them are unreliable.", "Coordinates of k are in the reciprocal axes of the conventional cell.", "The remaining notes are on the crystal's structure and ground state.", "The gap in r²SCAN is typically 20 to 30% too narrow, by our tests."], "values": {"refractive_index_at_long_wavelengths": 2.05, "electronic_permittivity": 4.18, "refractive_index_at_589_nm": 2.1, "refractive_index_at_589_nm_by_polarisation": {"along b": 2.03, "at 33° from a": 2.04, "at 27° from c": 2.21}, "birefringence_at_long_wavelengths": 0.167, "birefringence_at_589_nm": 0.187, "abbe_number": 30, "onset_of_direct_absorption_at_1_per_μm_eV": 4.85, "onset_above_band_gap_eV": 0.43, "onset_of_direct_absorption_at_10_per_μm_eV": 5.21, "direct_absorption_at_589_nm_per_μm": 0, "efficiency_of_an_ideal_solar_cell_0.5_μm_thick_by_direct_absorption_percent": 0.0}, "structure": {"cell": {"a": 7.087, "b": 4.003, "c": 7.351, "beta": 95.47}, "sites": [["La", "4i", 0.184, 0, 0.2077], ["C", "4i", 0.4594, 0, 0.5718], ["O", "4i", 0.1524, 0, 0.8794]], "relaxed_in": "r²SCAN", "starting_structure": "a calculated one from the Materials Project"}, "ground_state": {"method": "r²SCAN", "program": "dft", "energy_above_hull_meV_per_atom": 34, "magnetic_order": "none"}, "notes_on_the_results": {"notes": ["Every transition is moved up by 1.03 eV, which makes the least direct gap 4.42 eV, as in HSE06. That is also its band gap.", "The transition across r²SCAN's least direct gap, at the zone-boundary point k = (0, 0, 0.5), is forbidden or nearly so: its Kane energy 2|p|²/m is under 0.01 eV. The first transition at that point whose mean Kane energy is 1 eV or more lies 0.59 eV higher.", "Direct absorption that is under 1 per μm, but can still matter in a thick piece, begins at the least direct gap of 4.42 eV.", "Some polarisation reaches 1 per μm at 4.81 eV, and at 5.00 eV all of them do, a spread of 0.20 eV.", "Up to 11 eV, the mean ε₂, smoothed, has peaks of 7.5 at 6.9 eV and 5.1 at 9.6 eV.", "The onsets share the error of HSE06's gap. In our tests on crystals other than halides to which it gave 4 to 6 eV, HSE06 missed 14 measured band gaps by 0.4 eV on average, nearly always too narrow, and 28 edges of absorption by as much, either way."]}, "run_times": {"this_property": ["HSE06 single point with band energies (6 atoms, 50 k-points, bands at 3 k-points): 20 s on 16 vCPUs (AMD EPYC).", "r²SCAN single point with independent-particle optics, 2 runs (6 atoms, 160 k-points): 5 s (1 k-point for the optics, 35 empty bands) and 2.2 min (46 empty bands) on 4 vCPUs (AMD EPYC).", "Together these used 15 vCPU-minutes."]}}